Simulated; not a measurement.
{"formula": "Ag3CuCl4", "space_group": "I-42m", "property": "electric field gradients and quadrupole couplings", "method": {"name": "r²SCAN+rVV10", "program": "dft", "known_error": "In our tests on 74 crystals, 83 quadrupole couplings of various elements lay typically 10% from the measured ones, and within 25% four times in five, though small ones can be far off."}, "notes": ["The gradients are for atoms at rest. Vzz is the tensor's principal value of largest size. A coupling is the size of eQVzz/h, for the isotope's tabulated quadrupole moment Q (Stone, IAEA, INDC(NDS)-0833, 2021). A site's number counts its element's sites in the structure's order.", "The remaining notes are on the crystal's structure and ground state.", "r²SCAN binds monovalent Cu in halides too weakly against divalent Cu and the metal, by 0.3 to 0.5 eV for each Cu atom in our tests against measurement. So it makes the real CuCl, CuBr and CuI unstable, and halides with less Cu too stable.", "r²SCAN+rVV10 puts Cu's and Ag's filled d levels too high, so such a compound's gap is typically 1 to 2 eV too narrow, and can close."], "caution": "The crystal's structure or ground state is in some doubt; see the notes after the results.", "values": {"sites": {"Ag1": {"Vzz_1e21_V_per_m2": 9.24, "asymmetry": 0.0}, "Ag2": {"Vzz_1e21_V_per_m2": 7.8, "asymmetry": 0.0}, "Cu": {"Vzz_1e21_V_per_m2": 7.38, "asymmetry": 0.0, "Vzz_axis": "along c", "isotope": "63Cu", "quadrupole_coupling_size_MHz": 39.2, "highest_NQR_line_MHz": 19.6}, "Cl": {"Vzz_1e21_V_per_m2": -7.3, "asymmetry": 0.36, "isotope": "35Cl", "quadrupole_coupling_size_MHz": 14.4, "highest_NQR_line_MHz": 7.36}}}, "structure": {"cell": {"a": 6.698, "c": 7.388}, "sites": [["Ag", "2a", 0, 0, 0], ["Ag", "4d", 0, 0.5, 0.25], ["Cu", "2b", 0, 0, 0.5], ["Cl", "8i", 0.2326, 0.2326, 0.3921]], "relaxed_in": "r²SCAN+rVV10", "starting_structure": "a calculated one from the Alexandria database"}, "ground_state": {"method": "r²SCAN+rVV10", "program": "dft", "energy_above_hull_meV_per_atom": 64, "magnetic_order": "none"}, "notes_on_the_results": {"notes": ["By Löwdin's projections, Cu's d orbitals hold 9.88 electrons, and dxy + dx²−y² − (dxz + dyz)/2 − dz² is +0.01, with z along the axis of Vzz. These counts move charge from anions to cations, so they compare only between sites with like neighbours, and to about 0.03 electron. A positive imbalance makes Vzz more positive, but uneven p orbitals, which aren't counted, often outweigh it.", "The remaining notes are on the crystal's structure and ground state.", "The crystal's relaxation moved far from the starting structure.", "Another structure of this formula, one from Alexandria in space group Pmn2_1, lies 5 meV per atom below the crystal."]}, "run_times": {"this_property": ["r²SCAN+rVV10 single point with electric field gradients (8 atoms, 6×6×6 k-mesh): 20 s on 4 vCPUs (Intel Xeon).", "r²SCAN+rVV10 single point (8 atoms, 6×6×6 k-mesh): 27 s on 4 vCPUs (Intel Xeon).", "Together these used 3.1 vCPU-minutes."]}}